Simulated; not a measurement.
{"formula": "ZnIn2F4", "space_group": "P2_1/m", "property": "spin–orbit splittings at the band edges", "method": {"name": "r²SCAN with spin–orbit coupling", "program": "dft", "known_error": "In our tests on 11 semiconductors with no atom heavier than tellurium, r²SCAN's split-off energies were typically 5% under the measured ones (in Carrier and Wei, arXiv:cond-mat/0403409), while its gaps are usually too narrow, and its spin splittings have had only one test against measurement (Sakano et al., arXiv:1205.3005)."}, "notes": ["The bands, and so the gap, were made self-consistent with spin–orbit coupling, with no atom moved.", "The crystal has an inversion, which with time reversal keeps every level twofold, so no band's spins are split.", "Coordinates of k are in the reciprocal axes of the conventional cell."], "caution": "The crystal's structure or ground state is in some doubt; see the notes after the results.", "structure": {"cell": {"a": 4.983, "b": 5.566, "c": 8.356, "beta": 96.6}, "sites": [["Zn", "2e", 0.0731, 0.25, 0.1862], ["In", "2e", 0.3888, 0.25, 0.8413], ["In", "2e", 0.6832, 0.25, 0.4948], ["F", "2e", 0.4591, 0.25, 0.22], ["F", "2e", 0.969, 0.25, 0.9643], ["F", "4f", 0.0543, 0.5117, 0.6674]], "relaxed_in": "r²SCAN+rVV10", "starting_structure": "a calculated one from the Alexandria database"}, "values": {"r²SCAN_gap_without_the_coupling_eV": 1.06, "r²SCAN_gap_with_the_coupling_eV": 1.04, "valence_top_at": "Γ", "conduction_bottom_at": "near k = (0, 0.35, 0)", "valence_spin_splitting_meV": 0, "valence_spin_splitting_coefficient_α_eV_Å": 0, "conduction_spin_splitting_meV": 0, "conduction_spin_splitting_coefficient_α_eV_Å": 0}, "ground_state": {"method": "r²SCAN+rVV10", "program": "dft", "energy_above_hull_meV_per_atom": 119, "magnetic_order": "none"}, "notes_on_the_results": {"notes": ["Without the coupling, neither edge is a threefold level that lies clear of the other bands, so no split-off energy is given.", "The remaining notes are on the crystal's structure and ground state.", "The crystal's strongest bonds, judged by their lengths, formed layers before its relaxation, and now form a three-dimensional network.", "At its size, the gap in r²SCAN+rVV10 is typically 20 to 40% too narrow, by our tests, and can be under half the real one."]}, "run_times": {"this_property": ["r²SCAN single point, 2 runs (14 atoms): 9 s (40 k-points) and 23 s (180 k-points) on 4 vCPUs (AMD EPYC).", "r²SCAN single point with band energies (14 atoms, 40 k-points, bands at 96 k-points): 8 s on 16 vCPUs (AMD EPYC).", "r²SCAN single point with band energies, 3 runs (14 atoms, 40 k-points): from 9 s (bands at 8 k-points) to 17 s (bands at 23 k-points) on 4 vCPUs (AMD EPYC), summing to 42 s.", "r²SCAN+SOC single point with band energies (14 atoms, 40 k-points, with a search for the band edges over many further k-points): 16 s on 16 vCPUs (AMD EPYC).", "Together these used 11 vCPU-minutes."]}}